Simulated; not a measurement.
{"film": "RhSi", "face": "MnP-type RhSi(011)", "precursor": "[RhCl(CO)2]2", "co_reactants": ["SiCl4", "H2"], "about": "A calculated cycle of thermal atomic layer deposition (ALD), in growth on one face of the film itself, so it says nothing of nucleation on another material. Its values are calculated, and use a measurement only where they say so. The precursor and the process may never have been tried, and volatility wasn't calculated. * marks an adsorbed species, (g) a gas and (s) a solid. Formulas show which atoms are joined, and no multiple bonds.", "caveat": "In rev-vdW-DF2's tests of this slab with Cl, CO and an adatom, a finer k-mesh than the energies' moved an energy of adsorption by up to 0.02 eV (1.2%), and more held layers by 0.05 eV (3.8%), where the percentages are of those energies' mean size. The film is taken to be this form of the crystal, though it may grow in another, or be amorphous.", "series": ["Thermal ALD on MnP-type RhSi(011) with SiCl4 and then H2, in which the metal's precursor changes", "Thermal ALD on MnP-type RhSi(011) from [RhCl(CO)2]2, in which the co-reactant changes", "Thermal ALD from [RhCl(CO)2]2 and SiCl4 and then H2, in which the film or its face changes"], "conditions": "[RhCl(CO)2]2 at 10 Pa for 2 s, then SiCl4 at 100 Pa for 10 s, then H2 at 100 Pa for 10 s, each followed by 5 s in vacuum. Single RhCl(CO)2 units are in equilibrium with larger molecules, which are taken to land as such units with no barrier.", "method": {"slab": "The slab was cut from the crystal at rev-vdW-DF2's lattice (a = 5.570, b = 3.107, c = 6.393 Å), and is 7.0 Å thick, with its lowest 50% of atoms held and Si outermost. In rev-vdW-DF2 it had the lowest surface energy of 38 endings of 9 low-index faces that aren't polar, each in its smallest cell, at chemical potentials midway between those of the film's equilibria with its two neighbouring solids.", "dft": "Plane-wave PAW DFT in our DFT code. Each adsorbed fragment and each step was calculated alone on a slab about 11 to 14 Å wide. Learned potentials proposed poses and paths, and rev-vdW-DF2 gave the structures and the adsorbates' harmonic vibrations. r²SCAN+rVV10, optB88-vdW and RPBE are single points on those. optB88-vdW is close kin to rev-vdW-DF2, so their agreement shows little. RPBE has no dispersion, and can leave a molecule unbound on those structures, which acts as a false barrier to its landing, so its kinetics means little for bulky precursors.", "network": "The steps were listed by rule: the loss of each ligand, the scissions of small fragments, chosen transfers of H and of ligands, and the ways to volatile products. A step outside that list may be faster. A metal complex or silane that any of our cycles doses is taken only in the pose in which it lands, even where a step makes it on the face. Some have a form that is lower by 0.2 to about 2 eV, so such a step can be far too slow. No step here joins C* to C2*, which can matter. ", "rates": "Harmonic transition-state theory, on the adsorbates' own modes less a saddle's lowest, with those under 50 cm⁻¹ raised to that, and ideal gases with their full entropy. There's no tunnelling, and equivalent paths count once. Diffusion and a molecule's landing in its adsorbed state are assumed to have no barrier. An atom joins or leaves a solid, with no barrier, as a bare adatom. On a flat face a lone one usually lies well above the solid, so the last ligand may leave more easily at a real step or island. A metal atom can also do so with one of the face's O, as at a kink, and in a further run with one halogen. Either can give etching, which may or may not be real. Where DFT's layers of a compound film's own elements, or of Al or Zn, gather into islands, atoms also pass straight between those and the solids, which can speed etching as well as growth, though a step's values are a lone adatom's. Other atoms first have to leave theirs.", "simulation": "Our own mean-field rate equations, with 15 sites a nm² and nothing fitted to measurements, ran from the clean face for up to 100 cycles. Residues can go on building up for thousands, so even a growth that isn't marked as still changing may later fall, or stop. By-products never return, one with a metal, Si or B but no C or H leaves no faster than its vapour pressure in that functional allows (where it isn't also a reactant, and the calculated solids and 100 Pa of O2 can make it up; RPBE's is often many powers of ten above the others', and can give false etching), and the face keeps its structure. In a cycle, residues stay on top and block the face, and a solid that their chemical potentials favour is only noted. The precursor was also run by itself, on the steps that all its cycles on this face share, and once more with its metal's carbides, nitrides, oxides and phosphides free to grow and one atomic layer of the film within reach. Any carbon of its own can also become graphite, with no barrier, in a third such run, and in no other. In those three its own O, and its N except on a nitride, are crowded as its other fragments are. No other solid has a surface of its own, so the model can miss the growth of an oxide that ends a real window. The cycles ended sooner only where they repeated exactly, or were very slow to integrate. Any others are marked as still changing if their deposit varied by over 5% plus 0.005 atoms a nm² in the last 30, unless they swing. A swing's mean can depend on the time steps. The metal and each calculated compound of the film's two elements can grow, with no barrier to nucleation or to mixing, though a bare metal atom reaches a compound only through its pure solid, and one atomic layer of the earlier film can react in each cycle, or in the whole of a reactant's run by itself. Many windows rest on that depth. Si or B that nothing takes up stays adsorbed, so its dose limits itself by assumption. Bare foreign adatoms that are under 1e-20 a site name no solid, unless the face also holds islands of them, or bare carbon chains. A gas whose solids weren't calculated is assumed to have another halide's vapour pressure: RhCl3 takes RhI3's. In rev-vdW-DF2 at 300 °C, 37 pairs of one metal's like chlorides, bromides and iodides, of which at least one was under 100 Pa, differed by a mean 0.8 powers of ten (6% of the free energy of vaporisation), and Mo's and Rh's fluorides by up to 4.", "crowding": "A fragment's binding weakens as in DFT's layers of it, or of one with the same two or more atoms other than H, and steeply beyond the densest, which a small cell can make too sharp for a large ligand. Any other, and NH3, is raised by the layer's spreading pressure times its van der Waals footprint, and if it's volatile by at most its binding. Any attraction in DFT's layers is left out, unless single atoms gather into islands. A gas with a calculated vapour pressure counts as volatile above 1e-4 Pa, a sharp switch that can itself start or stop the growth. Only this cycle's own layers lend their curves, so another cycle on this face may crowd the same fragment differently. A molecule that may lie on top of the layer takes almost no room, so one that evaporates slowly can pile up past a layer. A metal complex's saddle is raised as its reactants are, and any other by the mean of its two sides. There are no hydrogen bonds between unlike species, so NH3 and H2O are hindered too much. In 5678 of our rev-vdW-DF2 calculations of a fragment or a saddle in a layer of another, made after this rule was chosen, the mean rise was 0.52 eV, and 0.80 eV by this rule, whose mean error was 0.50 eV (77% of the rises' mean size). 40% of those layers were of O, CO, Cl or F, and 75% on pure metals. A full layer can jam, since a step's products need their whole size in it, which can give a false lack of growth. Growth can be very sensitive to those sizes: making one residue 7% smaller cut one cycle's a hundredfold, and giving fragments that differ only in H their own sizes, in place of one, moved some onsets by over 200 K, in several functionals alike. The model also assumes that H crowds only H, that bare metal atoms crowd only each other, that a co-reactant's own O, N, halogen, Si, B, Al or Zn species crowd only each other (but for O beside a halide or oxide precursor), and that all the rest crowd each other. In DFT's layers those groups do crowd each other. The assumption stands in for a real layer's defects and for reactions on top of it, so the groups' amounts can add up to more than a real face holds. One further run has a single group."}, "checks_against_measurements": ["This model missed our pass mark against published processes (70% of each outcome right, and temperatures within 50 K, better than guessing their median and 75% in order). So did an earlier version, whose cases guided its changes. It ran at its own doses, on flat faces, and is fitted to no case, but wasn't built blind to any. Growth counted, self-limited or not, at any temperature that the paper tried, unless one foreign solid stayed favoured. The figures are rev-vdW-DF2's. Its new cases are too few for a pass. Of 6 processes that grew the metal, it grew it in 3, but all of those are just old cases with one more dose. In 6 that grew an oxide or a nitride, it grew no metal, but nothing else either. For 7 precursors, its temperatures of decomposition were a mean 219 K from the published ones (42% of the absolute temperature; +162 K with its sign), or 120 K (23%; +40 K) if their carbon can become graphite, against 85 K for guessing their median. Many of the published ones are only upper bounds, and one is disputed. On the old cases, which are no test of the changes, it grew the metal in 19 of the 24 that did (RPBE in 4, and rev-vdW-DF2 in 2 if every adsorbate crowds every other), and wrongly in 3 of the 11 that didn't. It was off by 78 K (16%; +58 K) in 18 lowest reported temperatures of growth, against 47 K for guessing, and by 267 K (50%; +255 K) in 8 of decomposition, or 126 K (24%; +37 K) with graphite, against 86 K. Temperatures outside 50 to 650 °C count as those ends, and without graphite 9 of the 15 precursors didn't decompose below 650 °C. Most of the processes that grew the metal burn the ligands of Ru, Rh or Ir, and none confirms the model's growth from a chloride, or of a silicide or an aluminide.", "Against the tabulated enthalpies of 26 whole reactions of 12 precursors (halides, carbonyls and RuO₄), for each molecule of precursor, the mean absolute error was 1.57 eV (47% of the mean size) in rev-vdW-DF2, 1.59 (47%) in r²SCAN+rVV10, 1.94 (57%) in optB88-vdW and 1.76 (52%) in RPBE. Every one was too far uphill in every method, so the methods' spread doesn't show this error. VASP repeated three of them in all but RPBE, and was a further 0.05 to 0.36 eV uphill (2% to 13% of the error). In rev-vdW-DF2, 93 differences between them of over 0.3 eV (5.1 on average) were 15% off, and 95% had the right sign. So rev-vdW-DF2 missed our pass mark (0.5 eV and 15%). For 3 that burn two precursors' ligands, the mean absolute error was 5.53 eV (8.9% of the mean size) in rev-vdW-DF2, 4.46 (7.1%) in r²SCAN+rVV10, 5.67 (9.1%) in optB88-vdW and 4.88 (7.8%) in RPBE. So rev-vdW-DF2 missed our pass mark (the same).", "Against 15 barriers of small molecules on Ru, Rh, Ir and NiAl, derived from measurements (three are those of functionals that match molecular beams, one of them RPBE), the mean absolute error was 0.41 eV (46% of the mean size) in rev-vdW-DF2, 0.50 (55%) in r²SCAN+rVV10, 0.35 (39%) in optB88-vdW and 0.16 (18%) in RPBE. On average rev-vdW-DF2 put the 7 from the gas 0.56 eV (77%) too low, the 5 splittings on the surface 0.29 eV (31%) too low and the 3 recombinations 0.28 eV (22%) too high. In rev-vdW-DF2, 29 differences between them of over 0.2 eV (0.87 on average) were 58% off, and 86% had the right sign. So rev-vdW-DF2 missed our pass mark (0.2 eV and 25%, with differences under 50% off and 85% right in sign). RPBE met it. Trends between faces are barely tested. No measured case had a halogen, a precursor or a large ligand, or was on Mo or a silicide.", "Against 9 binding energies of H, O and small molecules on Ru, Rh and Ir, derived from measurements, the mean absolute error was 0.33 eV (29% of the mean size) in rev-vdW-DF2, 0.49 (43%) in r²SCAN+rVV10, 0.33 (29%) in optB88-vdW and 0.29 (25%) in RPBE. In rev-vdW-DF2, all of them were too strong. RPBE's error is mostly that of NH₃ and two alkanes, which it binds too weakly or not at all. In rev-vdW-DF2, 7 differences between them of over 0.2 eV (0.61 on average) were 25% off, and 100% had the right sign. So rev-vdW-DF2 missed our pass mark (0.2 eV and 25%, with differences under 50% off and 85% right in sign). Trends between faces are barely tested. No measured case had a halogen, a precursor or a large ligand, or was on Mo or a compound."], "this_network": {"fragments": 58, "steps": {"with a saddle": 86, "with no saddle on their lowest proposed path": 2, "with an estimated top": 3, "dropped, since a fragment of theirs falls apart by itself": 1}, "layers": 16}, "how_steps_are_given": "Each functional's list is the reaction energy and the barrier (electronic, in eV), and log10 of the rate constant per second at 200, 300 and 400 °C. All are for the bare face, and count from reactants that lie apart, so crowding changes them. A rate is the constant times each reactant's coverage, and a landing's is for one site at its dose's pressure. The bonds and the prefactor are rev-vdW-DF2's, and the prefactor goes with the electronic barrier at 300 °C. The lists of fastest steps rank only scissions, chosen transfers and desorption, and not additions or most other reverse steps, which may be faster.", "cycle": {"simulation": "rev-vdW-DF2's at 250 °C", "outcome": "self-limited growth, off the film's composition", "its last cycle's balance for each Rh atom, to two figures, without traces but with side reactions, which an endless supply of gas can make huge": "0.48 [RhCl(CO)2]2(g) + 0.5 H2(g) → Rh(s) + 2 CO(g) + HCl(g)", "route": "One closed route along that cycle's net flows, for one unit of Rh. Others run beside it, so its net reaction needn't be the balance. On balance this route takes up no SiCl4.", "net": {"reaction": "1/2 [RhCl(CO)2]2(g) + 1/2 H2(g) → Rh(s) + 2 CO(g) + HCl(g)", "electronic energy, and free energy at 200, 300 and 400 °C with each gas at 1 bar, in eV": {"rev-vdW-DF2": [1.66, 0.2, -0.08, -0.36], "r²SCAN+rVV10": [1.81, 0.35, 0.07, -0.21], "optB88-vdW": [1.69, 0.22, -0.06, -0.33], "RPBE": [1.7, 0.24, -0.04, -0.32]}, "agreement": "The functionals disagree on the sign at 300 °C, where they differ by up to 0.15 eV.", "by_other_methods": {"about": "Enthalpy at 298 K, partly from measurement. The gases and the solid's free atoms are in each method, in Gaussians, with rev-vdW-DF2's vibrations. The atoms condense by their elements' measured enthalpies of sublimation (CRC Handbook, 2000), and a compound forms from its elements in rev-vdW-DF2. It has no spin–orbit coupling, whose lowering of a heavy atom would put deposition further downhill. No rate or simulation uses it. Against the tabulated enthalpies of 12 reductions of gaseous halides and oxides by H₂, the mean absolute error was 0.46 eV (20% of the mean size) in ωB97M-V, 0.55 (23%) in ωB97M(2) and 0.35 (15%) in CCSD(T). So ωB97M-V missed our pass mark (0.5 eV and 15%). On the 26 reactions by which the slabs' methods were checked, the mean absolute error was 0.72 eV (21% of the mean size) in ωB97M-V, 0.85 (25%) in ωB97M(2) and 0.32 (9.4%) in CCSD(T). On the 3 that burn ligands, the mean absolute error was 1.68 eV (2.7% of the mean size) in ωB97M-V, 1.68 (2.7%) in ωB97M(2) and 0.32 (2.1%) in CCSD(T) (on the 1 that gave a value). No scored case had Rh or Ir.", "enthalpy_at_25_°C_eV": {"ωB97M-V": 0.56, "ωB97M(2)": 1.15}}}, "doses": [{"dose": "[RhCl(CO)2]2", "sum": "1/2 [RhCl(CO)2]2(g) → Rh(s) + 2 CO(g) + Cl*", "steps": [{"step": "[RhCl(CO)2]2(g) → 2 RhCl(CO)2*", "times": "1/2", "rev-vdW-DF2": [-4.66, 0.0, 3.6, 3.6, 3.5], "r²SCAN+rVV10": [-5.03, 0.0, 3.6, 3.6, 3.5], "optB88-vdW": [-4.49, 0.0, 3.6, 3.6, 3.5], "RPBE": [-2.18, 0.0, 3.6, 3.5, 2.6]}, {"step": "RhCl(CO)2* → RhCl(CO)* + CO*", "note": "Its top is the highest of several saddles.", "rev-vdW-DF2": [0.12, 0.51, 8.0, 8.9, 9.6], "r²SCAN+rVV10": [0.22, 0.55, 7.5, 8.5, 9.3], "optB88-vdW": [0.07, 0.41, 9.1, 9.8, 10.4], "RPBE": [0.08, 0.13, 12.0, 12.2, 12.4], "bonds_at_the_saddle": "Rh–C 2.22 Å", "log10_prefactor": 13.4}, {"step": "RhCl(CO)* → RhCl* + CO*", "rev-vdW-DF2": [0.61, 0.98, 2.4, 4.2, 5.5], "r²SCAN+rVV10": [0.7, 1.0, 2.2, 4.0, 5.3], "optB88-vdW": [0.59, 0.94, 2.9, 4.6, 5.8], "RPBE": [0.66, 0.83, 4.0, 5.5, 6.6], "bonds_at_the_saddle": "Rh–C 2.67 Å", "log10_prefactor": 12.8}, {"step": "RhCl* → Rh* + Cl*", "rev-vdW-DF2": [0.05, 0.26, 9.7, 10.2, 10.5], "r²SCAN+rVV10": [0.08, 0.34, 8.9, 9.5, 10.0], "optB88-vdW": [0.02, 0.26, 9.7, 10.2, 10.5], "RPBE": [-0.12, 0.24, 10.0, 10.4, 10.7], "bonds_at_the_saddle": "Rh–Cl 2.38 Å", "log10_prefactor": 12.5}, {"step": "CO* → CO(g)", "times": "2", "rev-vdW-DF2": [1.28, 1.28, 3.1, 5.3, 6.8], "r²SCAN+rVV10": [1.32, 1.32, 2.7, 5.0, 6.5], "optB88-vdW": [1.23, 1.23, 3.6, 5.7, 7.2], "RPBE": [0.81, 0.81, 8.1, 9.4, 10.4], "log10_prefactor": 16.6}, {"step": "Rh* → Rh(s)", "reaction_energy_eV": {"rev-vdW-DF2": -0.7, "r²SCAN+rVV10": -0.77, "optB88-vdW": -0.65, "RPBE": -0.54}}]}, {"dose": "H2", "sum": "1/2 H2(g) + Cl* → HCl(g)", "steps": [{"step": "H2(g) → H2*", "times": "1/2", "rev-vdW-DF2": [-0.05, 0.0, 5.8, 5.7, 5.7], "r²SCAN+rVV10": [-0.05, 0.0, 5.8, 5.7, 5.7], "optB88-vdW": [-0.07, 0.0, 5.8, 5.7, 5.7], "RPBE": [0.01, 0.01, 5.8, 5.7, 5.7]}, {"step": "H2* → 2 H*", "times": "1/2", "note": "Its top is the highest of several saddles.", "rev-vdW-DF2": [-0.52, 0.21, 8.6, 8.8, 9.0], "r²SCAN+rVV10": [-0.69, 0.15, 9.3, 9.4, 9.5], "optB88-vdW": [-0.55, 0.32, 7.4, 7.8, 8.1], "RPBE": [-0.46, 0.39, 6.7, 7.3, 7.7], "bonds_at_the_saddle": "H–H 1.30 Å", "log10_prefactor": 10.7}, {"step": "Cl* + H* → HCl*", "rev-vdW-DF2": [1.31, 1.39, -1.0, 1.5, 3.3], "r²SCAN+rVV10": [1.46, 1.57, -2.9, -0.1, 1.9], "optB88-vdW": [1.38, 1.49, -2.1, 0.6, 2.5], "RPBE": [1.33, 1.46, -1.7, 0.9, 2.8], "bonds_at_the_saddle": "Cl–H 1.41 Å", "log10_prefactor": 13.8}, {"step": "HCl* → HCl(g)", "rev-vdW-DF2": [0.34, 0.34, 10.8, 11.3, 11.7], "r²SCAN+rVV10": [0.37, 0.37, 10.4, 11.0, 11.4], "optB88-vdW": [0.37, 0.37, 10.4, 11.0, 11.4], "RPBE": [-0.01, 0.0, 13.0, 13.1, 13.1], "log10_prefactor": 14.3}]}]}, "competing_reactions": {"fastest_steps_of_each_reactant_and_ligand": {"RhCl(CO)2*": [{"step": "RhCl(CO)2* → Rh(CO)2* + Cl*, with no saddle by assumption", "note": "Many starts of RhCl(CO)2* fell apart as they relaxed on the learned potential PET-MAD, so the simulation lets it split and rejoin with no saddle, beside any path that has one. DFT didn't test that.", "reaction_energy_eV": {"rev-vdW-DF2": -0.63, "r²SCAN+rVV10": -0.65, "optB88-vdW": -0.7, "RPBE": -0.94}}, {"step": "RhCl(CO)2* → Rh(CO)2* + Cl*", "rev-vdW-DF2": [-0.63, 0.17, 11.2, 11.5, 11.7], "r²SCAN+rVV10": [-0.65, 0.21, 10.7, 11.1, 11.4], "optB88-vdW": [-0.7, 0.09, 12.0, 12.2, 12.3], "RPBE": [-0.94, 0.06, 12.4, 12.5, 12.6], "bonds_at_the_saddle": "Rh–Cl 3.19 Å", "log10_prefactor": 13.0}, {"step": "RhCl(CO)2* → RhCl(CO)* + CO*", "values": "as above"}, {"step": "RhCl(CO)2* → RhCl(CO)2(g)", "rev-vdW-DF2": [3.52, 3.52, -18.5, -12.1, -7.7], "r²SCAN+rVV10": [3.83, 3.83, -21.8, -14.8, -10.0], "optB88-vdW": [3.46, 3.46, -17.8, -11.6, -7.2], "RPBE": [2.0, 2.0, -2.3, 1.3, 3.7], "log10_prefactor": 18.8}], "SiCl4*": [{"step": "SiCl4* → SiCl4(g)", "rev-vdW-DF2": [0.43, 0.43, 11.7, 12.3, 12.6], "r²SCAN+rVV10": [0.51, 0.51, 10.9, 11.6, 12.1], "optB88-vdW": [0.56, 0.56, 10.4, 11.2, 11.7], "RPBE": [-0.28, 0.0, 13.0, 13.1, 13.1], "log10_prefactor": 16.1}, {"step": "SiCl4* → SiCl3* + Cl*", "rev-vdW-DF2": [-1.37, 0.88, 3.3, 4.9, 6.0], "r²SCAN+rVV10": [-1.42, 1.02, 1.8, 3.7, 5.0], "optB88-vdW": [-1.32, 0.88, 3.3, 4.9, 6.0], "RPBE": [-0.91, 1.16, 0.3, 2.5, 4.0], "bonds_at_the_saddle": "Cl–Si 2.15 Å", "log10_prefactor": 12.6}], "H2*": [{"step": "H2* → H2(g)", "rev-vdW-DF2": [0.05, 0.05, 11.7, 11.7, 11.6], "r²SCAN+rVV10": [0.05, 0.05, 11.7, 11.7, 11.6], "optB88-vdW": [0.07, 0.07, 11.6, 11.5, 11.5], "RPBE": [-0.01, 0.0, 12.4, 12.3, 12.1], "log10_prefactor": 12.2}, {"step": "H2* → 2 H*", "values": "as above"}, {"step": "H2* + Cl* → HCl* + H*", "rev-vdW-DF2": [0.79, 1.01, -0.4, 1.3, 2.5], "r²SCAN+rVV10": [0.77, 1.01, -0.4, 1.3, 2.5], "optB88-vdW": [0.82, 1.09, -1.3, 0.6, 1.9], "RPBE": [0.87, 1.13, -1.7, 0.3, 1.6], "bonds_at_the_saddle": "H–H 1.14 Å, H–Cl 1.49 Å", "log10_prefactor": 10.2}], "CO*": [{"step": "CO* → CO(g)", "values": "as above"}, {"step": "CO* → C* + O*", "rev-vdW-DF2": [1.58, 2.48, -13.8, -9.2, -6.0], "r²SCAN+rVV10": [1.52, 2.57, -14.7, -10.0, -6.7], "optB88-vdW": [1.5, 2.41, -13.0, -8.6, -5.5], "RPBE": [1.65, 2.48, -13.8, -9.2, -6.0], "bonds_at_the_saddle": "C–O 2.26 Å", "log10_prefactor": 12.6}]}, "the_precursor_alone": {"about": "One dose and purge of the precursor on the clean face at 400 °C, in rev-vdW-DF2's simulation.", "gases_given_off_less_taken_up_per_nm2": {"CO(g)": 49, "RhCl(CO)2(g)": -13, "[RhCl(CO)2]2(g)": -5.9, "Cl2(g)": 4.9, "SiCl4(g)": 1.2}, "left_on_each_nm2": {"Cl*": 9.1, "SiCl3*": 0.31, "Rh*": 0.093}, "doubt": "For its gases to leave at 400 °C, the model's crowding has to weaken their binding: Cl2's by at least 2.2 eV. On a real face they may stay, or react in another way.", "one_of_its_routes": "RhCl(CO)2(g) → Rh(s) + 1/2 Cl2(g) + 2 CO(g)", "steps": [{"step": "RhCl(CO)2(g) → RhCl(CO)2*", "rev-vdW-DF2": [-3.52, 0.0, -1.6, 0.5, 2.0], "r²SCAN+rVV10": [-3.83, 0.0, -2.8, -0.5, 1.1], "optB88-vdW": [-3.46, 0.0, -1.8, 0.4, 1.8], "RPBE": [-2.0, 0.0, 1.5, 3.0, 3.6]}, {"step": "RhCl(CO)2* → RhCl(CO)* + CO*", "values": "as above"}, {"step": "RhCl(CO)* → RhCl* + CO*", "values": "as above"}, {"step": "RhCl* → Rh* + Cl*", "values": "as above"}, {"step": "CO* → CO(g)", "times": "2", "values": "as above"}, {"step": "2 Cl* → Cl2(g)", "times": "1/2", "note": "No minimum was found for Cl2*, whose pieces stand for it.", "rev-vdW-DF2": [4.43, 4.43, -31.4, -23.3, -17.6], "r²SCAN+rVV10": [4.84, 4.84, -35.8, -26.9, -20.7], "optB88-vdW": [4.54, 4.54, -32.5, -24.2, -18.4], "RPBE": [4.0, 4.0, -26.8, -19.5, -14.4], "log10_prefactor": 15.7}, {"step": "Rh* → Rh(s)", "values": "as above"}]}, "by_thermodynamics": {"about": "Each reactant's most favourable overall reaction by itself or with the film, whatever its rate, among the calculated solids and this network's gases, by rev-vdW-DF2's free energy at 300 °C.", "[RhCl(CO)2]2": {"reaction": "37/4 RhSi(s) + [RhCl(CO)2]2(g) → 9/4 Rh5Si3(s) + 2 SiO2(s) + 4 C(s) + 1/2 SiCl4(g)", "electronic energy, and free energy at 200, 300 and 400 °C with each gas at 1 bar, in eV": {"rev-vdW-DF2": [-11.32, -10.15, -9.94, -9.7], "r²SCAN+rVV10": [-12.28, -11.12, -10.9, -10.67], "optB88-vdW": [-11.66, -10.49, -10.28, -10.05], "RPBE": [-8.45, -7.28, -7.06, -6.83]}, "agreement": "The functionals agree on the sign at 300 °C, where they differ by up to 3.84 eV, or 40% of its mean size."}, "SiCl4": "none", "H2": "none"}, "decomposition_in_the_gas": {"method": "Single points in Gaussian bases in our DFT code, on PBE0-D3(BJ) structures, for the single steps that a search with the learned potential OrbMol-v2 found likeliest. Saddles have transition-state theory's rates, and bonds that break without one a ceiling, from rejoining at every collision. The rates are for 10 Pa of the vapour in 100 Pa of N2, and are forward ones alone, so less is lost where the products rejoin. Surfaces, chains and routes of several steps aren't counted, and can be far faster. Against 5 measured rates of silanes' and aluminium alkyls' eliminations at high pressure, the rates were off by a mean factor of 18.1 in ωB97M-V, 19.8 in PBE0-D3(BJ) and 86.0 in r²SCAN-D4. As free-energy barriers, in ωB97M-V, 8 differences between them of over 0.2 eV (0.68 on average) were 29% off, and 100% had the right sign. So ωB97M-V missed our pass mark (tenfold, with differences under 50% off and 85% right in sign). No transition metal's rate was checked, nor the slowing at low pressure. These rates aren't in the simulation.", "[RhCl(CO)2]2": {"fastest_at_400_°C": "Rh2Cl2(CO)4 → Rh2Cl2(CO)3 + CO", "log10 of a ceiling on the calculated channels' forward rate per second at 200, 300 and 400 °C": {"ωB97M-V": [-3.2, 0.6, 3.3], "PBE0-D3(BJ)": [-6.4, -2.0, 1.1], "r²SCAN-D4": [-8.6, -3.8, -0.5], "ωB97M(2)": [-6.1, -1.8, 1.2]}, "notes_on_the_results": {"doubts": ["The splitting of Rh2Cl2(CO)4 isn't counted as decomposition. In ωB97M-V, under 0.1% of the formula units in 10 Pa are single RhCl(CO)2 at 100 °C, and 0.156% at 400 °C. The total lacks their reactions with each other, and the oligomers' own channels, but for a neutral ligand's loss."]}}, "SiCl4": {"fastest_at_400_°C": "SiCl4 → SiCl3 + Cl", "log10 of a ceiling on the calculated channels' forward rate per second at 200, 300 and 400 °C": {"ωB97M-V": [-33.7, -25.2, -19.3], "PBE0-D3(BJ)": [-31.8, -23.6, -18.0], "r²SCAN-D4": [-31.6, -23.5, -17.9], "ωB97M(2)": [-33.3, -24.9, -19.1], "CCSD(T)": [-32.7, -24.4, -18.6]}}, "H2": {"fastest_at_400_°C": "H2 → 2 H", "log10 of a ceiling on the calculated channels' forward rate per second at 200, 300 and 400 °C": {"ωB97M-V": [-39.8, -31.6, -25.8], "PBE0-D3(BJ)": [-38.0, -30.1, -24.5], "r²SCAN-D4": [-39.4, -31.3, -25.6], "ωB97M(2)": [-39.8, -31.6, -25.8], "CCSD(T)": [-40.2, -31.9, -26.1]}}}}, "simulated_growth": {"about": "Simulated every 25 °C. Growth is the metal's atoms a nm² in the last cycle, and counts from 0.15. It's unlimited, as in chemical vapour deposition, if it's over 30 or if a dose of the precursor by itself still deposits over a quarter as much after 200 to 1,900 s of it, on the shared steps, which lack any traps or routes that this cycle's add. That deposit may then still be changing, by tenfold or more. What one reactant deposits otherwise is named at about that share, and etching is a net loss of the metal. Such rates assume an endless supply of gas. Self-limited growth needn't be saturated, since the cycle may clear the residues that stop a reactant by itself. A window is where growth is self-limited, the metal's share of the deposit is within 9 at.% of the film's, the precursor doesn't go on depositing with its residues, and no foreign solid is named. One is named only if it's favoured at the end of every dose (in unlimited growth, of the precursor's), among the elements and the incomplete set of compounds, nearly all binary, that were calculated. The face also has to hold over one atom a nm² of each of its foreign elements, even if only in whole ligands, so a solid may be favoured within a window too. Of several, the one that gains most for each of its atoms is named, though another may be more stable. All four functionals put every checked deposition from a halide, a carbonyl or RuO4 too far uphill, by about half of its enthalpy's mean size, so a lack of growth, or etching, may be false even where they agree.", "doubt": "Any metal from the precursor by itself grows at this compound face's rates, though it would soon cover the face, so such growth may be false. The precursor's carbon has no sink in the model's main runs, so any that stays shuts the face, and limits the growth by assumption. A lack of deposition by the precursor alone, or a window's upper end, is therefore no sign that it's stable. In the other limit, if its carbon can also become graphite with no barrier, which may be too easy, the precursor alone first goes on depositing at 325 °C in rev-vdW-DF2. Only bare C atoms and chains become graphite, so any other fragments can jam the face, and delay that by over 100 K. RhCl3 (which is assumed to be as volatile as RhI3) leaves as fast as its vapour pressure in the model allows at 550 to 625 °C in r²SCAN+rVV10. That rate is an upper bound, and the pressure can be several powers of ten off, so any etching, onset or end of growth there is unsure. Near or below the simulated amounts of Cl*, DFT's layers rebuild the face or react, so their saturation is unsure, and a real face may go on reacting.", "rev-vdW-DF2": {"outcomes": {"50 to 100 °C": "no growth of RhSi", "125 to 350 °C": "self-limited growth, off the film's composition", "375 to 650 °C": "unlimited growth, off the film's composition"}, "°C": [100, 150, 200, 250, 300, 350, 400], "Rh in a cycle": [0.14, 1.7, 3.0, 6.4, 8.7, 11, 21], "Si in a cycle": [0, 0, 0, 0, 0, 0, 0], "Rh from the precursor alone, with no sink for its carbon": [0.01, 0.021, 0, 0.0072, 0.087, 1.1, 11], "Rh from the precursor alone, if its residues can form solids, and its carbon graphite, with no barrier": [0.01, 0.021, 0, 0.0072, 0.087, 1.1, 11], "still_changing_in_the_last_cycle": "75 °C", "C left in broken ligands by its first dose": [0, 0, 0, 0, 0, 0, 0], "at_100_°C_where_the_cycles_give_no_growth": {"left_on_each_nm2": {"RhCl(CO)*": 3.1, "Cl*": 1.1}, "most_limiting_step": "RhCl(CO)* → RhCl* + CO*, in the dose and purge of H2. Its barrier on the bare face is 0.98 eV. Made ten times faster both ways, it raises the growth a few cycles later from 0.14 to 0.76, the most of 6 tried that pile up no residue. Over the last 20 of 200 more cycles the mean growth is 0.76 with that haste, and 0.14 without."}}, "r²SCAN+rVV10": {"outcomes": {"50 to 125 °C": "no growth of RhSi", "150 to 425 °C": "self-limited growth, off the film's composition", "450 to 650 °C": "unlimited growth, off the film's composition"}, "°C": [100, 150, 200, 250, 300, 350, 400], "Rh in a cycle": [0.0093, 1.1, 2.0, 4.4, 6.9, 8.8, 11], "Si in a cycle": [0, 0, 0, 0, 0, 0, 0], "Rh from the precursor alone, with no sink for its carbon": [0, 0, 0.016, 0, 0.0066, 0.055, 0.59], "Rh from the precursor alone, if its residues can form solids, and its carbon graphite, with no barrier": [0, 0, 0.016, 0, 0.0066, 0.055, 0.59], "C left in broken ligands by its first dose": [0, 0, 0, 0, 0, 0, 0], "at_125_°C_where_the_cycles_give_no_growth": {"left_on_each_nm2": {"RhCl(CO)*": 2.9, "Cl*": 1.6}, "most_limiting_step": "Cl* + H* → HCl*, in the dose and purge of H2. Its barrier on the bare face is 1.57 eV. Made ten times faster both ways, it raises the growth a few cycles later from 0.11 to 0.56, the most of 5 tried that pile up no residue. Over the last 20 of 200 more cycles the mean growth is 0.55 with that haste, and 0.11 without."}}, "optB88-vdW": {"outcomes": {"50 to 100 °C": "no growth of RhSi", "125 to 375 °C": "self-limited growth, off the film's composition", "400 to 650 °C": "unlimited growth, off the film's composition"}, "°C": [100, 150, 200, 250, 300, 350, 400], "Rh in a cycle": [0.13, 1.0, 4.3, 5.2, 6.7, 9.3, 15], "Si in a cycle": [0, 0, 0, 0, 0, 0, 0], "Rh from the precursor alone, with no sink for its carbon": [0.017, 0, 0, 0.009, 0.036, 0.48, 4.8], "Rh from the precursor alone, if its residues can form solids, and its carbon graphite, with no barrier": [0.017, 0, 0, 0.009, 0.036, 0.48, 4.8], "still_changing_in_the_last_cycle": "75 °C", "earlier_cycles_that_did_grow_where_the_last_doesn't,_if_ten_or_more": {"75 °C": 12, "100 °C": 32}, "C left in broken ligands by its first dose": [0, 0, 0, 0, 0, 0, 0], "at_100_°C_where_the_cycles_give_no_growth": {"left_on_each_nm2": {"Cl*": 6.4, "RhCl(CO)*": 1.2}, "most_limiting_step": "Cl* + H* → HCl*, in the dose and purge of H2. Its barrier on the bare face is 1.49 eV. Made ten times faster both ways, it raises the growth a few cycles later from 0.13 to 0.51, the most of 6 tried that pile up no residue. Over the last 20 of 200 more cycles the mean growth is 0.51 with that haste, and 0.13 without."}}, "RPBE": {"outcomes": {"50 to 225 °C": "no growth of RhSi", "250 to 425 °C": "self-limited growth, off the film's composition", "450 to 650 °C": "unlimited growth, off the film's composition"}, "°C": [100, 150, 200, 250, 300, 350, 400], "Rh in a cycle": [0.0058, 0.026, 0.066, 0.35, 1.9, 3.8, 5.7], "Si in a cycle": [0, 0, 0, 0, 0, 0, 0], "Rh from the precursor alone, with no sink for its carbon": [0.025, 0, 0, 0, 0.017, 0.14, 0.76], "Rh from the precursor alone, if its residues can form solids, and its carbon graphite, with no barrier": [0.025, 0, 0, 0, 0.017, 0.14, 0.76], "earlier_cycles_that_did_grow_where_the_last_doesn't,_if_ten_or_more": {"75 °C": 14}, "C left in broken ligands by its first dose": [0, 0, 0, 0, 0, 0, 0], "at_225_°C_where_the_cycles_give_no_growth": {"left_on_each_nm2": {"Cl*": 5.0, "Rh*": 0.21}, "most_limiting_step": "Cl* + H* → HCl*, in the dose and purge of H2. Its barrier on the bare face is 1.46 eV. Made ten times faster both ways, it raises the growth a few cycles later from 0.14 to 0.81, the most of 8 tried that pile up no residue. Over the last 20 of 200 more cycles the mean growth is 0.81 with that haste, and 0.14 without."}}, "rev-vdW-DF2, if every adsorbate crowds every other": {"50 to 150 °C": "no growth of RhSi", "175 to 350 °C": "self-limited growth, off the film's composition", "375 to 650 °C": "unlimited growth, off the film's composition"}, "rev-vdW-DF2, if a metal atom can join or leave the film with one halogen, as at a kink": {"50 to 100 °C": "no growth of RhSi", "125 to 350 °C": "self-limited growth, off the film's composition", "375 to 650 °C": "unlimited growth, off the film's composition"}}, "one_simulated_cycle": {"about": "Cycle 48 of rev-vdW-DF2's simulation at 250 °C, on each nm². Only the largest amounts are given.", "doses": [{"dose": "[RhCl(CO)2]2", "gases_given_off_less_taken_up": {"CO(g)": 13, "[RhCl(CO)2]2(g)": -3.0, "RhCl(CO)2(g)": -0.28}, "left_after_its_purge": {"Cl*": 10}, "change_in_solids": {"Rh(s)": 6.4}}, {"dose": "SiCl4", "gases_given_off_less_taken_up": {}, "left_after_its_purge": {"Cl*": 10}, "change_in_solids": {}}, {"dose": "H2", "gases_given_off_less_taken_up": {"HCl(g)": 6.4, "H2(g)": -3.2}, "left_after_its_purge": {"Cl*": 3.7}, "change_in_solids": {}}]}, "simulated_window_up_to_400_°C": {"rev-vdW-DF2": "none", "r²SCAN+rVV10": "none", "optB88-vdW": "none", "RPBE": "none", "agreement": "No functional has one.", "rev-vdW-DF2, if every adsorbate crowds every other": "none", "rev-vdW-DF2, if a metal atom can join or leave the film with one halogen, as at a kink": "none", "self-limited growth, without the window's other conditions": {"rev-vdW-DF2": "125 to 350 °C", "r²SCAN+rVV10": "150 to 400 °C", "optB88-vdW": "125 to 375 °C", "RPBE": "250 to 400 °C"}}}